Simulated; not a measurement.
{"formula": "Li3ZrV2Se6", "space_group": "C2/m", "property": "refractive index and optical absorption", "method": {"name": "r²SCAN by independent particles, moved to HSE06's gap, without excitons, local fields, phonons or spin–orbit coupling", "program": "dft", "known_error": "We have no test on magnets, and in our tests on 54 other crystals with direct gaps over 1.2 eV, it missed the refractive index measured below the gap by 3% on average."}, "notes": ["HSE06 can open a false gap in a magnetic chalcogenide, pnictide or intermetallic compound of V, Cr, Fe, Co or Ni that is really a metal, or make a real gap far too wide: in one of our tests three times the measured one.", "The onsets share the error of HSE06's gap. In our tests on 44 magnetic insulators of 3d metals, HSE06 missed the measured gap, mostly an edge of absorption, by 0.7 eV on average, and was usually too wide.", "The remaining notes are on the crystal's structure and ground state.", "r²SCAN can choose the wrong magnetic order, or give one to a crystal that really has none."], "caution": "Some of these results are doubtful; see the notes after them.", "structure": {"cell": {"a": 6.528, "b": 11.115, "c": 6.797, "beta": 108.63}, "sites": [["Li", "2a", 0, 0, 0], ["Li", "4g", 0, 0.329, 0], ["Zr", "2d", 0, 0.5, 0.5], ["V", "4h", 0, 0.1559, 0.5], ["Se", "4i", 0.2432, 0, 0.7454], ["Se", "8j", 0.2541, 0.172, 0.2663]], "relaxed_in": "r²SCAN", "starting_structure": "a calculated one from the Alexandria database"}, "values": {"refractive_index_at_long_wavelengths": 2.96, "electronic_permittivity": 8.79, "refractive_index_at_589_nm": 3.01, "refractive_index_at_589_nm_by_polarisation": {"at 14° from c": 2.81, "at 11° from b": 2.84, "at 10° from a": 3.35}, "birefringence_at_long_wavelengths": 0.731, "birefringence_at_589_nm": 0.547, "abbe_number": null, "onset_of_direct_absorption_at_1_per_μm_eV": 1.26, "onset_above_band_gap_eV": 0.11, "onset_of_direct_absorption_at_10_per_μm_eV": 1.38, "direct_absorption_at_589_nm_per_μm": 0.47, "efficiency_of_an_ideal_solar_cell_0.5_μm_thick_by_direct_absorption_percent": 26.4}, "ground_state": {"method": "r²SCAN", "program": "dft", "energy_above_hull_meV_per_atom": 2, "magnetic_order": "antiferromagnetic"}, "notes_on_the_results": {"notes": ["Every transition is moved up by 0.85 eV, which makes the least direct gap 1.22 eV, as in HSE06. The band gap in HSE06 is 1.14 eV, and without phonons nothing is absorbed between the two.", "The transition across r²SCAN's least direct gap is weak: its Kane energy 2|p|²/m is 0.01 eV, as a mean over polarisations. The first transition at that point whose mean Kane energy is 1 eV or more lies 2.62 eV higher.", "Some polarisation reaches 1 per μm at 1.22 eV, and at 1.34 eV all of them do, a spread of 0.12 eV. The first polarisation lies at 35° from b and the last at 34° from c, 74° apart.", "Up to 8 eV, the mean ε₂, smoothed by 0.1 eV, has peaks of 5.8 at 1.5 eV, 7.6 at 2.8 eV and 9.2 at 5.0 eV.", "Light of 589 nm lies above the direct gap, so the index there is the real part of a complex one, which we haven't tested and which can change fast with the wavelength. The mean index rises by 1.0267 from 656 to 486 nm, for an Abbe number of 2.0, which doesn't count, since the crystal absorbs at or near those wavelengths.", "Sunlight (AM1.5G) offers 42.7 mA/cm² above the band gap of 1.14 eV, of which a film 500 nm thick on a mirror, with no reflection at its front, absorbs 33.9 by direct transitions. With only the radiative loss of a perfect absorber with that gap, a film's efficiency would be 26.4%. That is as uncertain as the absorption near the edge.", "The shift exceeds the gap that it corrects, so the strength of the absorption near the edge is uncertain. Where that absorption is strong, the index is uncertain too, even at long wavelengths. In a magnet one shift for all transitions is crude, and those within an ion's own shell, which colour many such crystals, are missing. Its magnetic order, with its orbitals, has less symmetry than the given structure, and so adds to any difference between polarisations. Domains, or warmth, would average that part out.", "The remaining notes are on the crystal's structure and ground state.", "In its magnetic order, a distortion strains the crystal by up to 0.2%, which is averaged out in the structure that is given.", "Without a U, the gap in r²SCAN of a compound with moments on an open d shell can be several times too narrow."]}, "run_times": {"this_property": ["HSE06 single point with band energies, 2 runs (24 atoms, 18 k-points, bands at 7 k-points, spin-polarised): 2.2 to 7.8 min each on 16 vCPUs (Intel Xeon).", "PBEsol+U single point, 2 runs (24 atoms, 8 k-points, spin-polarised): 23 to 31 s each on 4 vCPUs (Intel Xeon).", "PBEsol+U search for the lowest filling of the orbitals (24 atoms, 8 k-points, spin-polarised, light settings): 10 min on 4 vCPUs (Intel Xeon).", "r²SCAN single point with independent-particle optics (24 atoms, 96 k-points, 264 bands, k·p interpolation between the k-points, spin-polarised): 5.9 min on 16 vCPUs (Intel Xeon).", "r²SCAN single point with independent-particle optics (24 atoms, 96 k-points, 1 k-point for the optics, 59 empty bands, spin-polarised): 1.8 min on 16 vCPUs (Intel Xeon).", "Together these used 5.4 vCPU-hours."]}}